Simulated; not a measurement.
{"formula": "MgZrRh", "space_group": "P4/nmm", "property": "relaxed structure and formation energy", "method": {"name": "r²SCAN", "program": "dft", "known_error": "On alloys and other crystals with few anions or none in our tests, it missed measured formation enthalpies by 0.05 eV per atom and volumes by 1.5% on average. Its competing phases and elements may have used one too. Put on one zero, their energies agreed within 0.13 meV per atom in nine of ten, but about one magnetic run in fifty ended in another state."}, "notes": ["A learned potential took the relaxation's first steps, and DFT finished it. No distortion of lower symmetry was looked for, except any that an order of spins or orbitals brings, so the crystal may be unstable against one.", "The hull is built from a list of measured and predicted phases of these elements, in the same method. Most of those were relaxed by a learned potential and then loosely by DFT, which in a few left the potential's cell as it was.", "In our tests the cohesive energies of 22 transition metals missed by 0.4 eV per atom on average, and a compound carries its elements' errors in proportion.", "The states at the Fermi level are averaged over about 0.1 eV.", "The formation energy is relative to hcp Mg, ω-Zr (lower in r²SCAN than its usual form) and fcc Rh."], "structure": {"origin_choice": 2, "cell": {"a": 3.271, "c": 10.198}, "sites": [["Mg", "2c", 0.25, 0.25, 0.0969], ["Zr", "2c", 0.25, 0.25, 0.3972], ["Rh", "2c", 0.25, 0.25, 0.7493]], "relaxed_in": "r²SCAN", "before_relaxation": {"source": "a calculated one from the Open Quantum Materials Database", "space_group": "P4/nmm", "origin_choice": 2, "cell": {"a": 3.288, "c": 10.261}, "sites": [["Mg", "2c", 0.25, 0.25, 0.0977], ["Zr", "2c", 0.25, 0.25, 0.3982], ["Rh", "2c", 0.25, 0.25, 0.7488]]}}, "values": {"formation_energy_eV_per_atom": -0.557, "energy_above_hull_meV_per_atom": 25, "cohesive_energy_eV_per_atom": 4.84, "band_gap_eV": 0.0, "states_at_fermi_level_per_eV_per_atom": 0.49, "unenhanced_sommerfeld_coefficient_mJ_per_K2_per_mol_of_atoms": 1.15, "density_g_per_cm3": 6.65, "volume_Å3_per_atom": 18.19, "magnetic_order": "none", "dimensions_of_bonding": 3, "is_polar": false, "nearest_neighbours_Å": {"Zr–Rh": 2.75, "Mg–Rh": 2.79}, "neighbours": {"Mg": "4 Rh at 2.79 Å, 8 Mg (4 at 3.04 and 4 at 3.27 Å) and 1 Zr at 3.06 Å", "Zr": "4 Rh at 2.75 Å, 1 Mg at 3.06 Å and 8 Zr (4 at 3.12 and 4 at 3.27 Å)", "Rh": "4 Zr at 2.75 Å and 4 Mg at 2.79 Å"}, "shortest_distances_of_other_pairs_Å": {"Rh–Rh": 3.27}, "lowest_mixture_of_other_formulas": [{"formula": "ZrRh", "space_group": "Pnma", "share_of_atoms": 0.667, "formation_energy_eV_per_atom": -0.871, "structure_is_from": "the Materials Project"}, {"formula": "Mg", "share_of_atoms": 0.333}], "energy_above_that_mixture_meV_per_atom": 24}, "notes_on_the_results": {"notes": ["The crystal lies 25 meV per atom above another structure of this formula, one built by analogy with a form of MgRhGe, in space group Pnma. That structure has a formation energy of −0.582 eV per atom and 18.2 Å³ per atom, and is listed with 12 atoms in its primitive cell. On its own mesh of k-points, that structure's gap is zero in r²SCAN.", "The relaxed crystal is itself among the listed phases, one from OQMD.", "No lower state came from starting with parallel or opposed spins."]}, "run_times": {"relaxation_and_ground_state": ["The learned potential PET-MAD, first guess at the structure, which DFT may not use (6 atoms): 24 s on 4 vCPUs (AMD EPYC).", "r²SCAN single point, 9 runs: from 7 s (6 atoms, 288 k-points, light settings) to 24 s (12 atoms, 144 k-points, spin-polarised, light settings) on 4 vCPUs (AMD EPYC), summing to 1.9 min.", "r²SCAN single point (12 atoms, 144 k-points, spin-polarised, light settings): 13 s on 16 vCPUs (AMD EPYC).", "r²SCAN relaxation (6 atoms, 384 k-points, 6 steps): 13 s on 4 vCPUs (AMD EPYC).", "r²SCAN single point with band energies (6 atoms, 392 k-points, bands at 205 k-points): 16 s on 4 vCPUs (AMD EPYC).", "Together these used 15 vCPU-minutes."]}}